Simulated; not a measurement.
{"step": "Al(CH3)3Cl* → Al(CH3)3* + Cl*", "covered_by": "C*, 12 in the cell, or 8.6 a nm²", "face": "Al₃Ta(110)", "about": "Part of a network of reactions for the thermal atomic layer deposition of Al3Ta on itself. The slab was cut from the crystal at rev-vdW-DF2's lattice (a = 3.846, c = 8.550 Å), and is 8.1 Å thick, with its lowest 57% of atoms held and Al outermost. In rev-vdW-DF2 it had the lowest surface energy of 23 endings of 9 low-index faces that aren't polar, each in its smallest cell, at chemical potentials midway between those of the film's equilibria with its two neighbouring solids. In rev-vdW-DF2's tests of this slab with Cl, CO and an adatom, a finer k-mesh than the energies' moved an energy of adsorption by up to 0.01 eV (0.7%), a wider cell (where the site was the same) by 0.01 eV (0.6%), and more held layers by 0.04 eV (2.3%), where the percentages are of those energies' mean size.", "method": "Plane-wave PAW DFT in our DFT code. rev-vdW-DF2 made the structures and vibrations, from starts that learned potentials proposed, and r²SCAN+rVV10, optB88-vdW and RPBE are single points on those structures. optB88-vdW is close kin to rev-vdW-DF2, so their agreement shows little. RPBE has no dispersion, so it binds large fragments too weakly, to the slab and to each other. A star marks what is adsorbed. Energies are electronic, with no zero-point energy unless they say so. PET-MAD ran with D3 dispersion. The slab is Al66Ta18, with its lowest 48 atoms held, in a cell of 1.40 nm² by 27.5 Å, with a dipole correction. Its k-mesh is 2×2 shifted for structures and 3×3 for energies, which are extrapolated from a Gaussian smearing of 0.2 eV. Each energy had a search for lower electronic states. rev-vdW-DF2's also tested for a magnet, and the other methods have spin only where it found one. In a bond or a structure the slab's atoms are marked (s) and the layer's (l), and z is from the slab's highest atom under the layer alone. Atoms count as bonded within 1.22 times the sum of their covalent radii plus 0.1 Å, and hollows of different stacking aren't told apart. Wavenumbers are with the slab held still, so by the reduced mass the stretch of a bond to one of its atoms is too low, by up to about half where that atom is much the lighter. The layer is held still too, so the stretch of a heavy atom's bond to one of its light atoms can be several times too low. The layer's copies are spectators, and whatever the equation names is added to them. Every structure has that same count, which stay whole on the slab but are arranged anew, and its energy is taken against the layer alone, as its own search arranged it, which needn't be the lowest way. What is added can squeeze the spectators into the rest of a small cell, which can cost more than on a wide face at this coverage. Only a metal atom that is added, bare or in a complex, may bond to spectators, and not if one of its ligands is their like. Any other bond to one counts as another species, and so as another step. Whether such a layer would form, or last at a process's temperature, isn't tested here. Each reactant and product is at its lowest found, in a cell of its own with the whole layer.", "the_layer_alone_in_rev-vdW-DF2": {"copies_by_their_bonds": {"C to 4 Al and 1 Ta": 6, "C to 3 Al and 1 Ta": 3, "C to 4 Al and 2 Ta": 1, "C to 5 Al and 2 Ta": 1, "C to 5 Al and 1 Ta": 1}, "copies_under_a_slab_atom": 8, "it_rebuilds_the_face": "It moves atoms of the slab by up to about 1.7 Å."}, "search": "The learned potential PET-MAD began 18 scans and 40 guesses with the bonds half made, tried tops in 64 further arrangements of the spectators, and refined the lowest. DFT tried 2 of its lowest paths, and a lower one may exist. Moves between sites, of the spectators too, are taken to be faster than the step.", "known_errors": ["Against 15 barriers of small molecules on Ru, Rh, Ir and NiAl, derived from measurements (three are those of functionals that match molecular beams, one of them RPBE), the mean absolute error was 0.41 eV (46% of the mean size) in rev-vdW-DF2, 0.50 (55%) in r²SCAN+rVV10, 0.35 (39%) in optB88-vdW and 0.16 (18%) in RPBE. On average rev-vdW-DF2 put the 7 from the gas 0.56 eV (77%) too low, the 5 splittings on the surface 0.29 eV (31%) too low and the 3 recombinations 0.28 eV (22%) too high. In rev-vdW-DF2, 29 differences between them of over 0.2 eV (0.87 on average) were 58% off, and 86% had the right sign. So rev-vdW-DF2 missed our pass mark (0.2 eV and 25%, with differences under 50% off and 85% right in sign). RPBE met it. Trends between faces are barely tested. No measured case had a halogen, a precursor or a large ligand, or was on Mo or a silicide.", "In all 26 whole reactions that were checked against tabulated enthalpies (of metal halides, carbonyls and RuO₄), all four methods put the way from the gaseous precursor to the film too far uphill, by a mean 1.6 to 1.9 eV a molecule (47% to 57% of the mean size). Their spread doesn't show this error, and how it's shared among the steps is unknown.", "That check is of clean faces. Among spectators only two values were checked, water's binding among O on Ru and CO's barrier to burning among O on Rh (with 0.44 of a layer, against the measured 0.5), and the mean absolute error was 0.18 eV (20% of the mean size) in rev-vdW-DF2, 0.33 (37%) in r²SCAN+rVV10, 0.18 (21%) in optB88-vdW and 0.27 (30%) in RPBE. These are too few for a pass.", "A lower arrangement may exist. A fragment that is no step's reactant has seldom had such a start.", "Of 161 random states and tops on covered faces, a search twice as long from another seed found one lower by over 0.1 eV for 29 (18%), by 1.12 eV at most, and only a higher one for 25. It found one for 1 of the 2 that had none.", "In 14 random cases with no spin in the narrower cells, VASP's r²SCAN+rVV10 gave the saddles' heights over their two ends within 0.008 eV of this program's on average (1.0% of their mean size), and 0.04 eV at worst."], "outcome": "The top is a saddle that was converged on DFT's forces, with a negative curvature along its mode. DFT relaxations from its two sides gave the structures before and after it. Those could stop at 0.05 eV/Å, so either may be a shelf and no true minimum.", "top_above_the_reactants_eV": {"covered": {"rev-vdW-DF2": 0.45, "r²SCAN+rVV10": 0.56, "optB88-vdW": 0.4, "RPBE": 0.33, "range": "0.23 eV, 53% of their mean size (0.16 eV without RPBE)"}}, "top_above_the_products_eV": {"covered": {"rev-vdW-DF2": 1.68, "r²SCAN+rVV10": 1.97, "optB88-vdW": 1.6, "RPBE": 1.25, "range": "0.72 eV, 44% of their mean size (0.37 eV without RPBE)"}}, "reaction_energy_eV": {"covered": {"r²SCAN+rVV10": -1.41, "optB88-vdW": -1.19, "RPBE": -0.91, "signs": "agree"}}, "rates": {"about": "By transition-state theory, at kT/h over the highest in free energy of the top and the two sides, with no tunnelling, diffusion or count of equivalent paths. Where two fragments meet, a constant is per site, and is to be multiplied by both coverages. The adsorbate's atoms vibrate harmonically on a rigid slab, with imaginary modes and those under 50 cm⁻¹ raised to that, which understates the entropy of what is loosely bound. They leave out the layer's own vibrations and the entropy of its arrangements.", "°C": [200, 300, 400], "forward": {"rev-vdW-DF2_zero_point_change_to_the_top_eV": -0.05, "rev-vdW-DF2_prefactor_over_the_top_at_300_°C_per_s": "5.5e+13", "log10_rate_constant_per_s": {"rev-vdW-DF2": [9.4, 10.2, 10.8], "r²SCAN+rVV10": [8.3, 9.3, 10.0], "optB88-vdW": [9.9, 10.6, 11.1], "RPBE": [10.7, 11.3, 11.7], "range": [2.4, 2.0, 1.7], "range_without_RPBE": [1.6, 1.3, 1.1]}}, "backward": {"rev-vdW-DF2_zero_point_change_to_the_top_eV": -0.04, "rev-vdW-DF2_prefactor_over_the_top_at_300_°C_per_s": "4.9e+14", "log10_rate_constant_per_s": {"rev-vdW-DF2": [-2.9, 0.2, 2.4], "r²SCAN+rVV10": [-6.0, -2.3, 0.3], "optB88-vdW": [-2.0, 1.0, 3.1], "RPBE": [1.7, 4.1, 5.7], "range": [7.7, 6.4, 5.4], "range_without_RPBE": [4.0, 3.3, 2.8]}}}, "in_rev-vdW-DF2": {"apart": {"Al(CH3)3Cl*": "C to 1 Al; Cl to 1 Al", "Al(CH3)3*": "Al to 2 Al; C to 1 Al; Al to a spectator's C", "Cl*": "Cl to 2 Al"}, "along_the_path": {"before": {"eV_against_the_top_on_the_structures_mesh": -0.46, "parting_Al1–Cl14_Å": 2.36, "bonded": "C to 1 Al; Cl to 1 Al"}, "top": {"eV_against_the_top_on_the_structures_mesh": 0.0, "parting_Al1–Cl14_Å": 3.51, "bonded": "Cl to 2 Al"}, "after": {"eV_against_the_top_on_the_structures_mesh": -1.44, "parting_Al1–Cl14_Å": 4.79, "bonded": "Al to 2 Al; C to 1 Al; Cl to 2 Al; Al to a spectator's C"}}, "at_the_top": {"bonds_to_the_slab_Å": {"Cl14–Al(s)": [2.33, 2.49]}, "own_bonds_Å": {"Al1–C2": 1.96, "Al1–C6": 1.96, "Al1–C10": 1.99}, "bader_charge_e": "not given, as its basins were doubtful", "work_function_eV": {"the_layer_alone": 4.19, "with_it": 4.14}, "wavenumbers_cm-1": "42i 27 28 34 54 68 84 95 104 113 142 163 172 199 243 501 527 547 586 603 655 687 723 752 1129 1180 1186 1387 1388 1393 1397 1401 1407 2875 2914 2918 2947 2963 2975 2978 3010 3016", "to_the_nearest_spectators_Å": ["H13–C(l) 2.80", "Cl14–C(l) 3.14", "Cl14–C(l) 3.42"], "structure_Å": "Al1 0.00 0.00 2.84; C2 -0.85 1.76 2.83; H3 -1.75 1.81 3.47; H4 -1.15 2.03 1.81; H5 -0.16 2.56 3.16; C6 -0.60 -1.56 3.86; H7 -0.65 -2.45 3.21; H8 -1.59 -1.44 4.32; H9 0.11 -1.81 4.66; C10 1.72 -0.24 1.86; H11 2.55 -0.14 2.58; H12 1.90 0.51 1.07; H13 1.78 -1.26 1.44; Cl14 -3.02 -0.87 1.28; Al(s) -1.78 -1.42 -0.61; Al(s) -4.44 -0.27 -0.68; C(l) 1.93 -2.12 -1.22; C(l) -3.53 -1.70 -1.71; C(l) -3.80 1.58 -0.97"}}, "notes": ["The clean face's top is no saddle."], "doubts": ["Some of these results are doubtful; see the notes after them."], "notes_on_the_results": {"doubts": ["Al(CH3)3Cl*, with the layer, moves an atom of the slab by about 1.59 Å, so it doesn't simply lie on the face as that was cut.", "Al(CH3)3*, with the layer, moves an atom of the slab by about 2.13 Å, so it doesn't simply lie on the face as that was cut.", "In rev-vdW-DF2 2 of 4 starts of Al(CH3)3* didn't stay as they were. The lowest of those became Al(CH3)* + 2 CH3*, 0.90 eV below the given state, which may be short-lived.", "On PET-MAD 44 of 112 starts of Al(CH3)3* broke up, so it may split where it reaches the slab, as most of those starts put it in a ready hole in the layer. Its state is only the lowest that stayed whole.", "Cl*, with the layer, moves an atom of the slab by about 1.62 Å, so it doesn't simply lie on the face as that was cut.", "The top, with the layer, moves an atom of the slab by about 1.61 Å, so it doesn't simply lie on the face as that was cut.", "The top is taken against the reactant's rearranged layer too."]}, "run_times": ["a search for a fragment's layers with the learned potential PET-MAD (102 atoms): 2,537 s on 16 vCPUs (AMD EPYC).", "anneals by molecular dynamics, and relaxations with a learned potential, and not DFT (96 atoms): 113 s on one shared H100.", "relaxations with a learned potential, and not DFT (96 atoms): 2 s on one shared H100.", "rev-vdW-DF2 relaxation of a slab in our DFT code, 5 runs (96 atoms): 95 to 144 s each on 16 vCPUs (AMD EPYC, Intel Xeon).", "rev-vdW-DF2 single point on a slab in our DFT code, with a search for lower electronic states, 6 runs (96 to 110 atoms): 50 to 441 s each on 16 vCPUs (AMD EPYC, Intel Xeon).", "a search for a fragment's poses with the learned potential PET-MAD (98 atoms): 677 s on 16 vCPUs (AMD EPYC).", "a search for a step's saddles with the learned potential PET-MAD, 2 runs (98 to 110 atoms): 1,889 to 3,496 s each on 16 vCPUs (Intel Xeon).", "a search for a fragment's poses among spectators with the learned potential PET-MAD (110 atoms): 854 s on 16 vCPUs (AMD EPYC).", "rev-vdW-DF2 search for a saddle and its ends in our DFT code, with the learned potential PET-MAD choosing the steps (110 atoms): 967 s on 16 vCPUs (AMD EPYC).", "r²SCAN+rVV10 single point on a slab in our DFT code, with a search for lower electronic states, 3 runs (96 to 110 atoms): 155 to 780 s each on 16 vCPUs (AMD EPYC, Intel Xeon).", "optB88-vdW single point on a slab in our DFT code, with a search for lower electronic states, 3 runs (96 to 110 atoms): 66 to 126 s each on 16 vCPUs (AMD EPYC, Intel Xeon).", "RPBE single point on a slab in our DFT code, with a search for lower electronic states, 3 runs (96 to 110 atoms): 60 to 106 s each on 16 vCPUs (AMD EPYC, Intel Xeon).", "rev-vdW-DF2 force constants of an adsorbate by finite differences in our DFT code, 3 runs (110 atoms): 374 to 532 s each on 16 vCPUs (AMD EPYC)."]}